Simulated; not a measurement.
{"formula": "Ti5CSb3", "space_group": "P6_3/mcm", "property": "Bader charges", "method": {"name": "r²SCAN, with Bader's analysis of the density", "program": "our DFT code", "known_error": "In our tests on over 100 crystals, our DFT code's and VASP's mean charges of an element differed by 0.01 e in the median, and by about 0.3 e at most, in perchlorates, where our DFT code's match a calculation with all the electrons."}, "notes": ["Sites are numbered by element in the order of the structure's list, and are given only where an element's atoms differ by 0.05 e or more.", "A Bader charge is not an oxidation state: in a salt it's usually smaller, and in an alloy it also counts how the atoms share the space.", "Our own script averages the atoms' charges, and gives any maximum of the density on a bond between two like atoms of a non-metal or metalloid to those atoms.", "Electrons between the atoms, as in an electride, count as an atom's unless the density has a maximum there.", "The values leave out spin–orbit coupling."], "values": {"mean_charges_e": {"Ti": 1.25, "C": -1.91, "Sb": -1.44}, "charges_of_unlike_sites_e": {"Ti1": 1.02, "Ti2": 1.4}, "mean_basin_volumes_Å3": {"Ti": 11.1, "C": 12.9, "Sb": 27.8}}, "structure": {"cell": {"a": 7.97, "c": 5.507}, "sites": [["Ti", "4d", "1/3", "2/3", 0], ["Ti", "6g", 0.2116, 0, 0.25], ["C", "2b", 0, 0, 0], ["Sb", "6g", 0.5968, 0, 0.25]], "relaxed_in": "r²SCAN", "starting_structure": "a calculated one from the Alexandria database"}, "ground_state": {"method": "r²SCAN", "program": "our DFT code", "energy_above_hull_meV_per_atom": 22, "magnetic_order": "none"}, "run_times": {"this_property": ["Our DFT code, r²SCAN single point with Bader charges (18 atoms, 441 k-points): 14 s on 16 vCPUs (AMD EPYC)."]}}